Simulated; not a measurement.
{"material": "amorphous SiO₂/largely crystalline HfO₂ with an oxide layer of 50% Mg and 50% V, at 3.6×10¹⁴ cations/cm²", "family": "thinner and thicker dipole layers between amorphous silica and largely crystalline hafnia", "design": {"dopant": "V", "codopant": "Mg", "share": 50, "cations": 4}, "added_cations_1e14_per_cm2": {"Mg": 1.81, "V": 1.81}, "method": "Learned potentials made this structure. NEP89 quenched the two films, and PET-MAD relaxed them, and then, with every mass set to 25 u, melted the middle of the stack at 5000 K, held it at 3200 K for 4.5 ps, cooled it to 1400 K in 9 ps and then to 100 K, and relaxed it. r²SCAN at 500 eV (PAW, Γ point, dipole correction) then relaxed it for up to 12 steps, towards 0.12 eV/Å. Atoms tagged 0 stayed where the potentials put them, and those tagged 2 moved as one body. The undoped stacks' and crystalline oxides' values were calculated beforehand in the DFT code, with the same PAW files. A threshold shift is the vacuum step of a blank, which is the same stack with a layer of HfO₂, less this stack's. The blank's layer has as many cations as this one. What HSE06 adds to the blank is taken from a blank with eight. No cell was tested for whether bonds still join the silica to the hafnia.", "check_against_measurements": "At this dose the method failed its check. With La, Al and Y, mean shifts from the blank were 0.165 V off, where predicting no shift gives 0.166, though the three came out in the measured order. From the stack with no layer, which wasn't the check's zero, they were 0.05 V off. The measured values were interpolated or scaled from other doses, and the other elements and quantities are unchecked at this one. Measured with Mg alone, in other stacks: −0.2 V (Ritzenthaler et al., ICICDT 2015) and −0.5 V (Sato et al., VLSI Symposium 2008), both at unknown doses. No measured shift was compared for V.", "limits": "There is no silicon channel, gate metal or fixed charge, and the layer was put at the interface by hand. The potentials have no explicit long-range electrostatics. PET-MAD's energies favour large dipoles more than r²SCAN's do, so it probably exaggerates differences between layers. The slab's free faces can set its gap. The melt's height is fixed by an assumed volume for each oxide, which the added thickness mostly repeats.", "note": "This is one small glass. Its step scatters from glass to glass by 0.6 to 1.2 V, depending on the layer, so only the mean of many is a prediction. A state's shares are as the DFT code divides it among the atoms, and another division would give other shares.", "zero_of_the_shifts": "The blank only adds HfO₂ to HfO₂, which should shift nothing, yet its vacuum step lies 0.21 ± 0.05 V from that of the stack with no layer, for an unknown cause. So the zero of these shifts is unsure by about that much, and those from the blank were mostly more negative than the measured ones. This layer's mean shift is negative from the blank and positive from the stack with no layer, so the calculation doesn't show which way it moves a threshold.", "threshold_shift_of_all_cells_V": {"mean": -0.188, "standard_error": 0.069, "cells": 125, "mean_from_the_stack_with_no_layer": 0.022}, "r2SCAN": {"vacuum_step_hafnia_less_silica_eV": -1.512, "slab_gap_eV": 1.767, "highest_filled_state_shares": {"O": 0.94, "Si": 0.04, "Hf": 0.0, "Mg": 0.02, "V": 0.0}, "lowest_empty_state_shares": {"O": 0.27, "Si": 0.0, "Hf": 0.03, "Mg": 0.0, "V": 0.7}, "threshold_shift_V": -0.444, "largest_force_left_eV_per_angstrom": 0.09, "dopants": {"Mg": {"effective_coordination_number": 4.29, "oxygen_bond_angstrom": 2.014, "share_of_its_oxygens_on_Si": 0.67, "share_of_its_oxygens_on_Hf": 0.44}, "V": {"effective_coordination_number": 3.99, "oxygen_bond_angstrom": 1.728, "share_of_its_oxygens_on_Si": 0.33, "share_of_its_oxygens_on_Hf": 0.67}}, "Si_O_Si_bridges": 40, "oxygens_on_one_Si": 16, "O_O_bonds": 0}, "structure_from_the_learned_potentials": {"cell_angstrom": [10.5, 10.5, 28.0], "elements": "O O O O O Si O Si O O O O Si O Si O Si O Si O O O O Si O Si Si Si O Si O O O Si O Si Si O Si Si O O Si O O Si O Si O O O O O O O Si Si O O O O Si O O O O O O Si O O Si O O O O Hf O Hf Hf Hf Hf O O O O O O O Hf O O O O O O Hf O Hf Hf O O O O O O Hf O O O O Hf O Hf O O O Hf O Hf O O O O Hf O O O O O Hf Hf Hf O O Hf Hf O O Hf O Hf Hf Hf O Mg O V V O Mg O O O O", "tags": "11101000101010011001111111101001000111111101001000110011101000000100001011211122222121222121112122121111212211212121222222112212221211111211211211111111111", "positions_angstrom": [[3.553, 2.118, 9.82], [2.158, 7.886, 10.099], [4.892, 5.675, 12.246], [7.817, 4.798, 8.141], [8.881, 3.146, 12.072], [1.522, 1.25, 6.39], [5.402, 3.393, 7.884], [4.64, 0.647, 6.522], [2.943, 4.339, 17.106], [2.52, 8.545, 5.57], [4.138, 4.921, 9.875], [1.077, 5.396, 6.871], [4.308, 0.718, 9.537], [9.558, 6.74, 8.102], [8.636, 4.002, 6.985], [9.45, 1.11, 9.565], [1.1, 6.163, 12.803], [3.071, 0.876, 6.276], [10.462, 2.067, 8.744], [6.824, 1.209, 12.682], [0.244, 7.206, 11.893], [7.5, 6.631, 9.854], [1.558, 0.345, 14.31], [9.324, 4.716, 11.821], [10.155, 0.533, 12.214], [1.0, 8.398, 11.122], [3.873, 3.885, 15.776], [1.106, 8.886, 6.288], [8.075, 5.581, 12.507], [4.436, 5.568, 5.889], [0.708, 10.421, 5.828], [0.911, 2.761, 9.955], [4.964, 9.688, 5.888], [10.241, 6.297, 6.683], [1.336, 2.779, 5.785], [6.527, 10.433, 11.689], [3.654, 5.033, 11.423], [7.954, 10.069, 11.026], [1.194, 0.314, 12.729], [9.473, 0.033, 10.798], [2.518, 6.071, 11.973], [9.501, 5.012, 10.239], [2.011, 4.146, 6.417], [10.421, 9.301, 10.333], [1.316, 8.785, 7.914], [4.153, 4.334, 8.369], [2.111, 1.273, 11.846], [5.995, 3.208, 6.36], [0.04, 7.7, 5.905], [4.352, 5.691, 7.51], [0.189, 4.836, 12.706], [7.694, 9.098, 14.738], [7.597, 3.036, 6.254], [9.241, 5.176, 6.016], [3.112, 10.136, 9.547], [2.281, 2.467, 10.786], [9.051, 9.241, 15.534], [9.753, 3.099, 7.726], [5.882, 9.269, 12.57], [5.626, 4.54, 5.495], [3.855, 8.33, 7.809], [4.02, 8.399, 6.18], [4.667, 7.1, 5.443], [5.421, 1.825, 5.756], [1.115, 1.322, 7.935], [5.457, 0.41, 10.595], [2.792, 3.655, 7.77], [5.012, 0.698, 8.106], [2.661, 8.774, 8.832], [3.067, 4.83, 5.375], [2.87, 3.655, 11.713], [8.626, 5.834, 9.071], [5.408, 0.238, 15.51], [6.272, 0.026, 18.358], [2.201, 1.974, 22.624], [3.772, 8.382, 14.402], [1.8, 8.719, 14.984], [9.295, 0.278, 15.932], [7.451, 8.372, 22.196], [2.199, 5.786, 21.101], [0.45, 8.373, 22.199], [0.451, 3.122, 22.199], [7.451, 6.899, 20.808], [3.151, 2.662, 15.054], [0.45, 9.624, 20.614], [9.047, 0.122, 18.904], [0.451, 1.651, 20.809], [5.702, 7.227, 22.623], [0.451, 4.374, 20.616], [5.531, 6.293, 16.99], [9.198, 9.666, 22.57], [5.193, 3.481, 16.665], [8.994, 5.698, 18.841], [6.275, 7.797, 17.901], [9.199, 1.974, 22.622], [0.504, 4.968, 16.996], [3.951, 8.372, 22.2], [7.449, 1.649, 20.808], [5.739, 1.423, 17.034], [5.7, 5.786, 21.101], [3.552, 6.898, 17.083], [1.956, 5.724, 18.991], [7.597, 2.378, 17.036], [2.26, 9.806, 16.529], [2.2, 7.225, 22.625], [5.583, 5.229, 18.781], [5.699, 0.536, 21.098], [9.2, 7.225, 22.624], [0.721, 2.084, 17.189], [8.846, 8.407, 17.029], [3.948, 4.372, 20.618], [9.309, 1.434, 17.491], [7.45, 9.623, 20.613], [9.516, 6.39, 16.994], [3.948, 9.622, 20.615], [5.886, 2.627, 18.988], [2.198, 9.667, 22.573], [2.2, 0.537, 21.099], [0.451, 6.9, 20.81], [9.2, 0.537, 21.097], [5.7, 1.976, 22.623], [5.7, 4.418, 22.575], [3.754, 1.574, 17.577], [9.291, 3.075, 18.789], [7.45, 3.121, 22.199], [3.95, 1.65, 20.81], [6.136, 7.007, 15.048], [3.95, 6.898, 20.812], [7.448, 4.373, 20.616], [2.197, 4.417, 22.576], [7.402, 3.991, 18.46], [9.2, 5.786, 21.1], [7.547, 9.136, 18.595], [0.968, 7.37, 16.877], [6.349, 3.617, 11.375], [2.271, 1.229, 16.218], [4.072, 3.415, 18.718], [9.2, 4.415, 22.572], [2.25, 2.855, 19.312], [7.46, 5.574, 14.504], [5.701, 9.667, 22.572], [0.687, 3.766, 18.627], [5.713, 9.063, 14.517], [3.95, 3.121, 22.2], [4.298, 5.234, 15.072], [6.518, 5.706, 11.155], [1.637, 9.262, 12.38], [7.209, 2.899, 12.563], [2.067, 6.128, 17.347], [6.949, 3.651, 14.097], [3.783, 6.533, 13.748], [7.396, 5.281, 16.736], [9.211, 6.042, 15.084], [10.321, 8.67, 14.769], [1.695, 6.667, 14.214]]}, "structure_after_r2SCAN": {"cell_angstrom": [10.5, 10.5, 28.0], "elements": "O O O O O Si O Si O O O O Si O Si O Si O Si O O O O Si O Si Si Si O Si O O O Si O Si Si O Si Si O O Si O O Si O Si O O O O O O O Si Si O O O O Si O O O O O O Si O O Si O O O O Hf O Hf Hf Hf Hf O O O O O O O Hf O O O O O O Hf O Hf Hf O O O O O O Hf O O O O Hf O Hf O O O Hf O Hf O O O O Hf O O O O O Hf Hf Hf O O Hf Hf O O Hf O Hf Hf Hf O Mg O V V O Mg O O O O", "tags": "11101000101010011001111111101001000111111101001000110011101000000100001011211122222121222121112122121111212211212121222222112212221211111211211211111111111", "positions_angstrom": [[3.483, 2.108, 9.786], [2.146, 7.835, 10.062], [4.898, 5.616, 12.236], [7.817, 4.798, 8.141], [8.831, 3.062, 12.0], [1.522, 1.25, 6.39], [5.402, 3.393, 7.884], [4.64, 0.647, 6.522], [2.692, 4.205, 16.895], [2.52, 8.545, 5.57], [4.144, 4.902, 9.886], [1.077, 5.396, 6.871], [4.283, 0.734, 9.52], [9.558, 6.74, 8.102], [8.636, 4.002, 6.985], [9.445, 1.062, 9.498], [1.039, 6.074, 12.776], [3.071, 0.876, 6.276], [10.462, 2.067, 8.744], [6.872, 1.088, 12.652], [0.222, 7.11, 11.826], [7.495, 6.625, 9.846], [1.375, 0.245, 14.235], [9.264, 4.639, 11.778], [10.067, 0.457, 12.112], [0.944, 8.316, 11.048], [3.646, 3.72, 15.598], [1.106, 8.886, 6.288], [7.964, 5.455, 12.404], [4.436, 5.568, 5.889], [0.708, 10.421, 5.828], [0.871, 2.764, 9.967], [4.964, 9.688, 5.888], [10.241, 6.297, 6.683], [1.336, 2.779, 5.785], [6.495, 10.384, 11.595], [3.644, 4.977, 11.438], [7.889, 9.989, 10.884], [1.092, 0.24, 12.643], [9.414, -0.051, 10.691], [2.499, 6.004, 12.001], [9.492, 4.973, 10.21], [2.011, 4.146, 6.417], [10.352, 9.198, 10.254], [1.316, 8.785, 7.914], [4.153, 4.334, 8.369], [2.038, 1.229, 11.823], [5.995, 3.208, 6.36], [0.04, 7.7, 5.905], [4.352, 5.691, 7.51], [0.124, 4.752, 12.674], [7.517, 8.851, 14.462], [7.597, 3.036, 6.254], [9.241, 5.176, 6.016], [3.122, 10.112, 9.576], [2.238, 2.435, 10.786], [8.825, 9.097, 15.323], [9.753, 3.099, 7.726], [5.744, 9.202, 12.362], [5.626, 4.54, 5.495], [3.855, 8.33, 7.809], [4.02, 8.399, 6.18], [4.667, 7.1, 5.443], [5.421, 1.825, 5.756], [1.115, 1.322, 7.935], [5.448, 0.532, 10.577], [2.792, 3.655, 7.77], [5.012, 0.698, 8.106], [2.661, 8.774, 8.832], [3.067, 4.83, 5.375], [2.861, 3.601, 11.719], [8.626, 5.834, 9.071], [5.276, 0.121, 15.342], [5.995, -0.099, 18.234], [1.932, 1.814, 22.418], [3.57, 8.382, 14.237], [1.632, 8.627, 14.913], [8.948, 0.152, 15.725], [7.182, 8.212, 21.99], [1.93, 5.626, 20.895], [0.182, 8.213, 21.993], [0.182, 2.962, 21.993], [7.182, 6.739, 20.602], [2.931, 2.491, 14.884], [0.181, 9.464, 20.408], [8.786, -0.001, 18.689], [0.182, 1.49, 20.603], [5.433, 7.067, 22.417], [0.182, 4.213, 20.41], [5.242, 6.198, 16.83], [8.93, 9.506, 22.364], [4.94, 3.311, 16.518], [8.71, 5.569, 18.638], [5.993, 7.703, 17.713], [8.931, 1.814, 22.416], [0.242, 4.856, 16.77], [3.682, 8.212, 21.994], [7.181, 1.489, 20.602], [5.495, 1.288, 16.886], [5.431, 5.625, 20.895], [3.239, 6.783, 16.774], [1.729, 5.574, 18.774], [7.325, 2.259, 16.855], [1.997, 9.699, 16.483], [1.931, 7.065, 22.419], [5.303, 5.115, 18.59], [5.431, 0.376, 20.892], [8.932, 7.065, 22.418], [0.441, 1.968, 16.995], [8.574, 8.287, 16.823], [3.68, 4.212, 20.412], [9.035, 1.315, 17.28], [7.181, 9.463, 20.407], [9.249, 6.285, 16.816], [3.68, 9.462, 20.409], [5.627, 2.51, 18.823], [1.929, 9.507, 22.367], [1.931, 0.377, 20.893], [0.182, 6.74, 20.604], [8.932, 0.377, 20.892], [5.432, 1.816, 22.417], [5.431, 4.257, 22.369], [3.514, 1.426, 17.427], [9.022, 2.956, 18.579], [7.182, 2.961, 21.993], [3.682, 1.49, 20.604], [5.784, 6.932, 14.864], [3.681, 6.738, 20.606], [7.179, 4.212, 20.41], [1.929, 4.256, 22.37], [7.127, 3.86, 18.255], [8.932, 5.626, 20.894], [7.287, 9.023, 18.406], [0.66, 7.279, 16.822], [6.28, 3.474, 11.286], [2.021, 1.116, 16.099], [3.807, 3.282, 18.526], [8.931, 4.255, 22.366], [1.973, 2.72, 19.101], [7.166, 5.51, 14.341], [5.432, 9.507, 22.366], [0.421, 3.63, 18.411], [5.528, 8.988, 14.299], [3.682, 2.961, 21.994], [4.145, 5.035, 14.885], [6.441, 5.593, 11.011], [1.551, 9.204, 12.291], [7.157, 2.799, 12.49], [1.768, 6.001, 17.132], [6.831, 3.542, 14.008], [3.726, 6.495, 13.729], [7.079, 5.176, 16.524], [8.92, 5.977, 14.919], [10.161, 8.578, 14.628], [1.569, 6.556, 14.22]]}, "run_times": ["melt and quench of 2 cells with the learned potential PET-MAD, 64 runs (155 atoms): 1,816 to 5,618 s each on 4 vCPUs (AMD EPYC, Intel Xeon).", "r²SCAN relaxation, 128 runs (155 atoms): 90 to 798 s each on 16 vCPUs (AMD EPYC, Intel Xeon).", "HSE06 single point, 4 runs (155 atoms): 434 to 780 s each on 16 vCPUs (AMD EPYC)."]}